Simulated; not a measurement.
{"formula": "Ca4Ta2O9", "space_group": "P2_1/c", "property": "point defect", "of": {"defect": "interstitial H"}, "method": {"name": "HSE06 supercell at one k-point, with the atoms held where r²SCAN left them after a search in PBEsol, and corrected for its size", "program": "VASP 6.6.1, with our DFT code for the band gap and the permittivities, and pydefect 0.10.1 for the correction", "known_error": "Hydrogen's levels were 0.09 eV from measured ones on average in eight semiconductors, though in wide gaps it came out deep where a shallow state is also seen."}, "notes": ["Charges from +1 to −1 were calculated, in a supercell of 120 atoms whose images lie 11.0 Å apart. There, at one mean-value k-point, away from Γ, VASP relaxed eleven defect structures with PBEsol, and then, with r²SCAN, the best at each charge that the defect held. A relaxation stops, often at its first step in the second functional, once it is predicted to gain under 4 meV more in the first or 8 meV in the second, and that gain is counted. One that runs out of steps may have up to 50 meV left. The size correction (after Kumagai and Oba) uses a static permittivity of 19 to 36 by axis.", "Only its likeliest places were calculated, so a lower one may have been missed. Only the nearest neighbours are listed, so longer bonds may be left out.", "In such a compound of Ta, HSE06's gap may be too wide as well as too narrow, and the levels' depths err with it.", "The remaining notes are on the crystal's structure and ground state.", "In a wide-gap oxide of Ti, V, Nb, Ta, Mo or W, the gap in r²SCAN is typically 0 to 15% below the measured edge of absorption, by our tests."], "structure": {"cell": {"a": 9.807, "b": 5.519, "c": 17.046, "beta": 124.04}, "sites": [["Ca", "2a", 0, 0, 0], ["Ca", "2d", 0.5, 0, 0.5], ["Ca", "4e", 0.0463, 0.0196, 0.395], ["Ca", "4e", 0.2855, 0.5033, 0.7709], ["Ca", "4e", 0.3773, 0.0183, 0.0715], ["Ta", "4e", 0.174, 0.5079, 0.3358], ["Ta", "4e", 0.3322, 0.5105, 0.1641], ["O", "4e", 0.0458, 0.699, 0.7498], ["O", "4e", 0.1226, 0.6154, 0.4238], ["O", "4e", 0.172, 0.1702, 0.5533], ["O", "4e", 0.1979, 0.7039, 0.6293], ["O", "4e", 0.2236, 0.0923, 0.735], ["O", "4e", 0.2638, 0.2103, 0.4038], ["O", "4e", 0.378, 0.6783, 0.3987], ["O", "4e", 0.4434, 0.6183, 0.1069], ["O", "4e", 0.48, 0.2089, 0.2176]], "relaxed_in": "r²SCAN", "starting_structure": "a calculated one from the Materials Project"}, "values": {"host_band_gap_eV": 5.58, "stable_charges": [1, -1], "transition_levels": [{"charges": "+1/-1", "above_valence_band_eV": 4.37, "below_conduction_band_eV": 1.21}]}, "ground_state": {"method": "r²SCAN", "program": "our DFT code", "energy_above_hull_meV_per_atom": 0, "magnetic_order": "none"}, "notes_on_the_results": {"notes": ["VASP then ran HSE06 on four of the defect's structures and on the perfect cell, with the atoms held. Those are the states that were stable in r²SCAN or might become so, and the hybrid hasn't tested any other charge. The valence-band top is the perfect cell's highest level, moved by r²SCAN's step from its k-point to the true top, and the gap of 5.6 eV is HSE06's by our DFT code. These values leave out spin–orbit coupling, which narrows the ground state's gap by 0.05 eV.", "As the Fermi level rises through the gap, the defect's charge goes from +1 to −1. (+1/−1) lies 4.37 eV above the valence-band top and 1.21 eV below the conduction-band bottom. It takes more than one electron at once (negative U), and there the charge 0 lies 0.91 eV higher.", "Counting from the valence-band top, the study from r²SCAN's energies, in the same gap, has (+1/−1) at 4.24 eV.", "At a charge of +1, it has 1 O at 1.01 Å. At a charge of −1, it has 1 Ta at 1.86 Å, 2 O at 2.11 to 2.21 Å and 1 Ca at 2.14 Å, and one O atom has moved 0.8 Å away from it."]}, "run_times": {"this_property": ["Our DFT code, r²SCAN single point (60 atoms, 16 k-points): 13 s on 16 vCPUs (AMD EPYC).", "Our DFT code, HSE06 single point with band energies (60 atoms, 8 k-points, bands at 3 k-points): 5.3 min on 32 vCPUs (AMD EPYC).", "Our DFT code, r²SCAN single point with band energies (60 atoms, 30 k-points, bands at 4 k-points): 22 s on 16 vCPUs (AMD EPYC).", "Our DFT code, r²SCAN DFPT Γ-point phonons, permittivity and Born charges with their ground state (60 atoms, 16 k-points, further k-points of its own for the field's response): 6.3 min on 16 vCPUs (AMD EPYC).", "pydefect, finite-size charge corrections, 21 runs: 2 to 6 s each on 4 vCPUs (AMD EPYC), summing to 62 s.", "Its runs, timed or not, include those on the perfect crystal, and the semilocal search for the defect's structures."]}}